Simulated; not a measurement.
{"formula": "As2O2Cl6", "space_group": "P2_1/c", "property": "effective masses", "method": {"name": "r²SCAN+rVV10 without spin–orbit coupling or phonons, as the bare bands' conductivity masses, averaged over each edge's carriers at 300 K", "program": "The DFT code and BoltzTraP2 26.3.1"}, "notes": ["A carrier's mass is the harmonic mean over directions.", "The distance to the next band is the least at one k-point, among the states within 0.1 eV of the edge.", "Coordinates of k are in the reciprocal axes of the conventional cell.", "The remaining notes are on the crystal's structure and ground state.", "In a crystal of molecules, the gap in r²SCAN+rVV10 was typically 35 to 45% narrower than by G₀W₀ in our tests."], "caution": "Some of these results are doubtful; see the notes after them.", "structure": {"cell": {"a": 8.041, "b": 6.065, "c": 10.181, "beta": 112.21}, "sites": [["As", "4e", 0.1602, 0.0597, 0.4884], ["O", "4e", 0.0211, 0.6925, 0.9938], ["Cl", "4e", 0.1552, 0.5407, 0.7866], ["Cl", "4e", 0.2963, 0.1242, 0.9901], ["Cl", "4e", 0.3819, 0.5724, 0.1625]], "relaxed_in": "r²SCAN+rVV10", "starting_structure": "a calculated one from the Materials Project"}, "values": {"electron_mass_mₑ": 1.2, "electron_masses_by_direction_mₑ": {"at 8° from the normal to the bc plane": 0.92, "along b": 1.3, "at 8° from c": 1.6}, "electron_density_of_states_mass_mₑ": 1.1, "effective_density_of_conduction_states_at_300_K_per_cm3": 2.9e+19, "conduction_bottom_at": "Γ", "distance_to_the_next_conduction_band_eV": 0.21, "hole_mass_mₑ": 13, "hole_masses_by_direction_mₑ": {"along b": 9.6, "at 3° from c": 14, "at 3° from the normal to the bc plane": 18}, "hole_density_of_states_mass_mₑ": 20, "effective_density_of_valence_states_at_300_K_per_cm3": 2.3e+21, "valence_top_at": "zone-boundary point k = (0, 0.5, 0)", "distance_to_the_next_valence_band_eV": 0.0}, "ground_state": {"method": "r²SCAN+rVV10", "program": "dft", "energy_above_hull_meV_per_atom": 0, "magnetic_order": "none"}, "notes_on_the_results": {"notes": ["Two bands meet at the valence top, to within 5 meV.", "The remaining notes are on the crystal's structure and ground state.", "Learned potentials relaxed some other structures of this formula and put them higher, and DFT didn't calculate them, so one may still be lower."], "on_the_method": {"known_error": "We have no test on crystals of molecules or on bands as narrow as its holes', whose masses depend strongly on the functional, and whose real carriers often hop as small polarons."}}, "run_times": {"this_property": ["r²SCAN+rVV10 single point with band energies, 5 runs (20 atoms, 24 k-points): from 10 s (bands at 39 k-points) to 32 s (bands at 320 k-points) on 16 vCPUs (AMD EPYC), summing to 1.8 min.", "r²SCAN+rVV10 single point with band energies (20 atoms, 24 k-points, bands at 1 k-point): 9 s on 4 vCPUs (AMD EPYC).", "BoltzTraP2, band interpolation and Boltzmann transport (20 atoms, 11 bands, 539 irreducible k-points): 7 s on 4 vCPUs (AMD EPYC).", "Together these used 30 vCPU-minutes."]}}